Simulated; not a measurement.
{"formula": "Ta2NbB6", "space_group": "P6/mmm", "property": "relaxed structure and formation energy", "method": {"name": "r²SCAN", "program": "dft", "known_error": "On alloys and other crystals with few anions or none in our tests, it missed measured formation enthalpies by 0.05 eV per atom and volumes by 1.5% on average. Its competing phases and elements may have used any of our builds. Put on one zero, their energies agreed within 0.13 meV per atom in nine of ten, but about one magnetic run in fifty ended in another state."}, "notes": ["A learned potential took the relaxation's first steps, and DFT finished it. No distortion of lower symmetry was looked for, except any that an order of spins or orbitals brings, so the crystal may be unstable against one.", "The values with spin–orbit coupling rest on a further run, with no atom moved. All the others leave it out.", "The hull is built from a list of measured and predicted phases of these elements, in the same method. Most of those were relaxed by a learned potential and then loosely by DFT, which in a few left the potential's cell as it was.", "In our tests the cohesive energies of 22 transition metals missed by 0.4 eV per atom on average, and a compound carries its elements' errors in proportion.", "The states at the Fermi level are averaged over about 0.1 eV.", "The formation energy is relative to bcc Ta, bcc Nb and α-rhombohedral B.", "Our list of phases has no other structure of this formula, so none was compared."], "structure": {"cell": {"a": 5.36, "c": 3.311}, "sites": [["Ta", "2c", "1/3", "2/3", 0], ["Nb", "1a", 0, 0, 0], ["B", "6k", 0.3341, 0, 0.5]], "relaxed_in": "r²SCAN", "before_relaxation": {"source": "a calculated one from the Alexandria database", "space_group": "P6/mmm", "cell": {"a": 5.366, "c": 3.359}, "sites": [["Ta", "2c", "1/3", "2/3", 0], ["Nb", "1a", 0, 0, 0], ["B", "6k", 0.3344, 0, 0.5]]}}, "values": {"formation_energy_eV_per_atom": -0.708, "energy_above_hull_meV_per_atom": 44, "cohesive_energy_eV_per_atom": 7.32, "band_gap_eV": 0.0, "states_at_fermi_level_per_eV_per_atom": 0.34, "unenhanced_sommerfeld_coefficient_mJ_per_K2_per_mol_of_atoms": 0.8, "density_g_per_cm3": 10.48, "volume_Å3_per_atom": 9.15, "magnetic_order": "none", "formation_energy_with_spin_orbit_eV_per_atom": -0.703, "band_gap_with_spin_orbit_eV": 0.0, "states_at_fermi_level_with_spin_orbit_per_eV_per_atom": 0.34, "dimensions_of_bonding": 3, "is_polar": false, "nearest_neighbours_Å": {"B–B": 1.78, "Ta–B": 2.43, "Nb–B": 2.44}, "neighbours": {"Ta": "12 B at 2.43 Å, 5 Ta (3 at 3.09 and 2 at 3.31 Å) and 3 Nb at 3.09 Å", "Nb": "12 B at 2.44 Å, 6 Ta at 3.09 Å and 2 Nb at 3.31 Å", "B": "3 B (1 at 1.78 and 2 at 1.79 Å), 4 Ta at 2.43 Å and 2 Nb at 2.44 Å"}, "lowest_mixture_of_other_formulas": [{"formula": "Ta5B12", "space_group": "R-3m", "share_of_atoms": 0.504, "formation_energy_eV_per_atom": -0.711, "structure_is_from": "our own calculations"}, {"formula": "TaNbB3", "space_group": "Cmcm", "share_of_atoms": 0.37, "formation_energy_eV_per_atom": -0.821, "structure_is_from": "OQMD"}, {"formula": "Nb5B12", "space_group": "R-3m", "share_of_atoms": 0.126, "formation_energy_eV_per_atom": -0.719, "structure_is_from": "our own calculations"}], "energy_above_that_mixture_meV_per_atom": 44}, "notes_on_the_results": {"notes": ["The relaxed crystal is itself among the listed phases, one from Alexandria.", "No lower state came from starting with parallel or opposed spins."]}, "run_times": {"relaxation_and_ground_state": ["The learned potential PET-MAD, first guess at the structure, which DFT may not use (9 atoms): 12 s on 4 vCPUs (AMD EPYC).", "r²SCAN single point, 10 runs: from 5 s (9 atoms, 588 k-points, light settings) to 13 s (18 atoms, 294 k-points, spin-polarised, light settings) on 4 vCPUs (AMD EPYC), summing to 71 s.", "r²SCAN single point, 2 runs (18 atoms, spin-polarised, light settings): 9 s (264 k-points) and 11 s (288 k-points) on 16 vCPUs (AMD EPYC).", "r²SCAN relaxation (9 atoms, 539 k-points, 6 steps): 8 s on 4 vCPUs (AMD EPYC).", "r²SCAN single point with band energies (9 atoms, 768 k-points, bands at 209 k-points): 12 s on 4 vCPUs (AMD EPYC).", "r²SCAN single point with density of states (9 atoms, 324 k-points, 2,592-point k-mesh for the density of states): 8 s on 4 vCPUs (AMD EPYC).", "r²SCAN+SOC single point with density of states (9 atoms, 324 k-points, 2,592-point k-mesh for the density of states): 13 s on 16 vCPUs (AMD EPYC).", "Together these used 16 vCPU-minutes."]}}